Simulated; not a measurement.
{"formula": "Li4TaNb3O12", "space_group": "R3", "property": "point defect", "of": {"defect": "N on O's site", "site": ["O", "9b", 0.0108, 0.3799, 0.9732]}, "method": {"name": "r²SCAN supercell at one k-point, searched from several starting structures in PBEsol, relaxed in VASP, given its energies by single points in our DFT code, corrected for its size, and set against HSE06's band edges, with VASP's changes of energy in a larger supercell of 220 atoms", "program": "VASP 6.6.1 for the supercells' structures, with our DFT code for their energies, our DFT code for the band edges and the permittivity, and pydefect 0.10.1 for the correction", "known_error": "Twenty-four acceptors' levels were 0.26 eV from measured ones on average, and mostly too deep; formation energies were 0.5 eV off for Schottky and Frenkel pairs, nearly all in halides, and a like calculation of neutral oxygen vacancies was 0.8 eV off; those tests had no larger supercell, with which 21 acceptors' error fell from 0.22 to 0.16 eV. All those tests but the oxygen vacancies' had VASP's energies for the supercells, and not our DFT code's. The cells weren't relaxed again in our DFT code, which would usually change the energies only slightly. A capture's relaxation and emission peak are more sensitive to that."}, "notes": ["The remaining notes are on the crystal's structure and ground state.", "In a wide-gap oxide of Ti, V, Nb, Ta, Mo or W, the gap in r²SCAN is typically 0 to 15% below the measured edge of absorption, by our tests."], "caution": "Some of these results are doubtful; see the notes after them.", "values": {"host_band_gap_eV": 5.03, "stable_charges": null, "transition_levels": [{"charges": "+3/+2", "above_valence_band_eV": 1.94, "below_conduction_band_eV": 3.09}, {"charges": "+2/+1", "above_valence_band_eV": null, "below_conduction_band_eV": null}, {"charges": "+1/-1", "above_valence_band_eV": null, "below_conduction_band_eV": null}], "formation_energy_with_fermi_level_at_valence_band_top_eV": {"+3": -3.69, "+2": -1.75, "+1": null, "0": 2.86, "-1": 4.85}, "formation_energy_with_fermi_level_in_mid_gap_eV": 2.33, "growth_for_these_energies": {"favours_the_defect": "most", "chemical_potentials_from_elements_at_0_K_eV": {"N": -1.03, "O": -3.53}, "in_equilibrium_with": ["N₂ gas at 1000 K and 1 bar", "solid LiTaO₃ from the Materials Project", "solid NbN from the Materials Project", "solid Li₃NbO₄ from the Materials Project"]}, "unpaired_electrons": {"+3": 0, "+2": 1, "+1": 0, "-1": 0}, "capture_of_a_carrier": {"charge_before": 0, "captures": "electron", "zero_phonon_line_eV": 3.04, "relaxation_energy_eV": 1.24, "mean_phonon_energy_meV": 62, "huang_rhys_factor": null, "classical_barrier_to_nonradiative_capture_eV": null, "emission_peak_if_radiative_eV": 1.8, "emission_width_at_300_K_eV": 0.72}}, "structure": {"cell": {"a": 5.137, "c": 27.725}, "sites": [["Li", "3a", 0, 0, 0], ["Li", "3a", 0, 0, 0.248], ["Li", "3a", 0, 0, 0.4984], ["Li", "3a", 0, 0, 0.7486], ["Ta", "3a", 0, 0, 0.3573], ["Nb", "3a", 0, 0, 0.1076], ["Nb", "3a", 0, 0, 0.6077], ["Nb", "3a", 0, 0, 0.8577], ["O", "9b", 0.0099, 0.3783, 0.4732], ["O", "9b", 0.0105, 0.6318, 0.723], ["O", "9b", 0.0101, 0.6316, 0.2232], ["O", "9b", 0.0108, 0.3799, 0.9732]], "relaxed_in": "r²SCAN", "starting_structure": "an ordered model of a disordered alloy, made by putting other elements into a structure from the Materials Project or the Crystallography Open Database and relaxing it with the learned potential PET-OMat"}, "ground_state": {"method": "r²SCAN", "program": "our DFT code", "energy_above_hull_meV_per_atom": 1, "magnetic_order": "none"}, "notes_on_the_results": {"notes": ["Charges from +3 to −1 were calculated, in a supercell of 80 atoms whose images lie 10.3 Å apart. There, at one mean-value k-point, away from Γ, VASP relaxed 134 defect structures with PBEsol, and then, with r²SCAN, the best at each charge that the defect held. A relaxation stops, often at its first step in the second functional, once it is predicted to gain under 4 meV more in the first or 8 meV in the second, and that gain is counted. One that runs out of steps may have up to 50 meV left. The size correction (after Kumagai and Oba) uses a static permittivity of 26 to 41 by axis. Each of three sites of O had its own search through the charges. The numbers here are for the site O4, on which the defect costs least in r²SCAN, to within 0.05 eV, at a charge of +2. Of the four sites that O has, only three were calculated.", "Aligned by the mean electrostatic potential, HSE06's valence-band top lies 0.72 eV below r²SCAN's, and its conduction-band bottom 0.37 eV above r²SCAN's, whose gap is 3.94 eV with the supercell's settings. These values leave out spin–orbit coupling, which narrows the ground state's gap by 0.05 eV. Unless it is said below, a deep level stays put while those edges move, so its depth changes by that edge's shift.", "The formation energies and levels are from single points in our DFT code with r²SCAN, at the same k-point, on the structures that VASP relaxed: the perfect cell's and the defect's at charges of +3, +2, +1, 0 and −1. The elements' energies are our DFT code's too, as the chemical potentials are. The structures, the spins, the orbitals that decide which states count, the changes in the larger supercell and the relaxation that follows a capture are VASP's. So are r²SCAN's own gap and band edges above, and the energy by which the perfect crystal traps a carrier, which therefore compares only roughly with the energies here. Any other structure's energy is VASP's, plus the two codes' difference at the nearest of those charges.", "With r²SCAN, VASP also relaxed the states that are stable or nearly so in a larger supercell, of 220 atoms whose images lie 13.6 Å apart, and corrected them likewise. That changed their energies by +0.14 eV at +3, +0.09 eV at +2, +0.03 eV at +1, +0.01 eV at 0 and 0.00 eV at −1. The results include those changes, while the structures, the relaxation that follows a capture and any other state's energy are the first cell's. Counting from the valence-band top, the first cell alone gave (+3/+2) at 2.00 eV; (+2/−1) at 2.23 eV. Not all of that is settled.", "At a charge of −1, it has 1 Nb at 1.84 Å, 1 Ta at 2.03 Å and 2 Li at 2.06 to 2.23 Å, where O had 1 Nb at 1.89 Å, 2 Li at 2.06 to 2.26 Å and 1 Ta at 2.11 Å. At a charge of +2, with one unpaired electron and 84% of the atoms' spin on one N and one O, it has 1 O at 1.33 Å and 2 Li at 2.17 to 2.24 Å, where O had 1 Nb at 1.89 Å, 2 Li at 2.06 to 2.26 Å and 1 Ta at 2.11 Å (of which 1 Ta is now 2.47 Å away and 1 Nb is now 2.22 Å away), and lies 0.6 Å off the site, and one O atom has moved 1.1 Å towards the defect's site. At a charge of +3, it has 2 O at 1.45 Å and 1 Li at 2.14 Å, where O had 1 Nb at 1.89 Å, 2 Li at 2.06 to 2.26 Å and 1 Ta at 2.11 Å (of which 1 Li is now 2.52 Å away, 1 Ta is now 3.60 Å away and 1 Nb is now 2.21 Å away), and lies 1.4 Å off the site, and one O atom has moved 0.7 Å towards the defect's site.", "These energies put the crystal 1 meV per atom above its competing phases of other formulas, which is within the functional's error, so it is taken as level with them, which narrows the chemical potentials' range or fixes them.", "At a charge of 0 the defect can capture an electron from the conduction-band bottom, which frees 3.04 eV. The atoms then move, by 2.3 amu^½ Å in mass-weighted distance, and give 1.24 eV to phonons, so the emission peaks at 1.80 eV. Of that relaxation, 0.37 eV is the correction for the cell's size, mostly for the ions' polarisation beyond it. The motion and its forces are only those within the cell. By the forces that set off that motion, the phonons' mean energy is 62 meV. That makes the band 0.66 eV wide at half its height in the cold, and 0.72 eV at 300 K. The classical barrier to capture and the Huang–Rhys factor are too sensitive to the small forces that were left on the initial structure to be given. Any error in HSE06's gap passes into these energies. This capture is at the level (0/−1), 1.99 eV above the valence-band top and 3.04 eV below the conduction-band bottom. That isn't among the levels above, since the state at a charge of 0 misses being stable by 0.21 eV where it comes nearest. In that state, with one unpaired electron and 70% of the atoms' spin on one N, it has 1 Nb at 2.00 Å, 2 Li at 2.08 to 2.31 Å and 1 Ta at 2.13 Å, where O had 1 Nb at 1.89 Å, 2 Li at 2.06 to 2.26 Å and 1 Ta at 2.11 Å. Stiff modes rule the phonons' mean energy, so a Huang–Rhys factor made from it would be a lower bound. The electron is taken from its band's edge, though by this method it first traps itself in this crystal, by 0.44 eV, which would lower the zero-phonon line by as much. In our tests in GaN, this method's emission peaks were 0.15 to 0.9 eV too low.", "The levels on the other sites are only for information, and are from r²SCAN's energies in the first supercell, counted from HSE06's valence-band top. On O1 it costs 0.01 eV less in mid-gap, and has (+3/−1) at 2.19 eV. On O2 it costs 0.15 eV more in mid-gap, and has (+3/+2) at 1.89 eV; (+2/−1) at 2.22 eV.", "The closed shell at a charge of +1 came out unstable beside a stable open one, from whose structure it wasn't started. So a lower form or spin of it may have been missed, and its energy and levels aren't settled.", "These numbers aren't settled, and are only for information. The charges that came out stable are +3, +2 and −1. With the Fermi level at the valence-band top, the formation energy came out at 0.92 eV at a charge of +1. Counted from the valence-band top, the runs put the level (+2/−1) at 2.20 eV.", "N₂ and O₂ are taken as no richer than at 1000 K and 1 bar, and all else is at 0 K. With the Fermi level less than 1.23 eV above the valence-band top, or less than 0.19 eV below the conduction-band bottom, its energy is below zero, so it would form until it had pushed the Fermi level back.", "Its structure at a charge of +1 isn't described here, and may differ by bonds that are broken or made. No charge more positive than +3 was calculated, though it may reach one, so a level may be missing, and the formation energy too high. Only the nearest neighbours are listed, so longer bonds may be left out. An element's sites are numbered in the order in which the structure lists them. In such a compound of Nb and Ta, HSE06's gap may be too wide as well as too narrow, and the levels' depths err with it. The edges' error also passes into the formation energies of charged states, and of those with a shallow or localised carrier."]}, "run_times": {"this_property": ["Our DFT code, r²SCAN single point, 7 runs: from 5 s (20 atoms, 49 k-points) to 29 s (80 atoms, 1 k-point, spin-polarised) on 4 vCPUs, summing to 1.9 min.", "Our DFT code, HSE06 single point with band energies (20 atoms, 32 k-points, bands at 6 k-points): 65 s on 16 vCPUs (AMD EPYC).", "Our DFT code, r²SCAN single point with band energies (20 atoms, 108 k-points, bands at 4 k-points): 17 s on 4 vCPUs (AMD EPYC).", "Our DFT code, r²SCAN DFPT Γ-point phonons, permittivity and Born charges with their ground state (20 atoms, 49 k-points, further k-points of its own for the field's response): 37 s on 16 vCPUs (AMD EPYC).", "pydefect, finite-size charge corrections, 141 runs: 2 to 4 s each on 4 vCPUs, summing to 5.0 min.", "Its runs, timed or not, include those on the perfect crystal, and any on an element, but not those behind its hull of competing phases."]}}